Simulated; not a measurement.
{"capacitor": "A film of wurtzite AlN (0001), 8 cation planes thick, at the polar bulk's lattice, between NbN(110) electrodes", "model": "It's a periodic stack at 0 K, which starts as one domain with abrupt, coherent interfaces, though the search may move their outermost anions. One slab of the electrode joins the film's top to the next image's bottom, which shorts the capacitor. The cell's area is 83.3 Å², each plane has 10 of the film's cations, and the electrodes are strained onto it. Unless a change is named, the film starts stoichiometric, in whole bilayers. Polarisation is counted from the flat, layered form's, so it points to the metal-polar face.", "method": "Plane-wave PAW DFT in VASP 6.6.1 at 520 eV, with 2 irreducible k-points, Gaussian smearing of 0.15 eV and no spin. For each face the learned potential PET-MAD proposed structures, from a basin-hopping search of the registry and the outermost atoms' places, at one orientation of the electrode. Where it found several low ones, they were ranked by three DFT steps each, in a film of 6 cation planes whose middle was held as in the bulk. The whole stack's atoms and its third cell vector were then relaxed in r²SCAN+rVV10, with PET-MAD proposing the steps. Every other method is a single point on that structure. A barrier is the distance from the Fermi level to the film's band edge, extrapolated to its outermost cations along the straight line of the electrostatic potential at its middle's atoms, whose slope is the field. In a polar (001) fluorite that line is fitted with a tail from each face, which falls to 31% a plane, so its field is the one that the middle would have without the faces' distortions. r²SCAN+rVV10's edges are those of a crystal that repeats the film's middle, on a Γ-centred mesh and without spin–orbit coupling. Each other method's edges are those, moved by its difference from r²SCAN+rVV10 in the bulk. r²SCAN+rVV10, PBEsol, LDA and RPBE, whose gaps are too small, are each self-consistent in the whole stack, as is TASK, whose gap is wider. The values with HSE06's edges keep r²SCAN+rVV10's potential and Fermi level in the stack. The polarisation is the Berry phase of the crystal that repeats the middle, and the displacement field adds the electrons' response to the film's field, by PBEsol's optical permittivity. A layer's offset is null where it lacks a fifth or more of the bulk's anions. A contact is a pair within 1.2 times the sum of its covalent radii, and isn't a bond where anions lie between two metals.", "known_errors": "These ideal interfaces miss our marks against measured ones, which are rough, oxidised and full of defects. Our 52 barriers with HSE06's edges are a mean of 0.6 eV (28%) off, counting three that we couldn't calculate as wholly wrong, and their changes between electrodes 0.47 eV (94%), with 71% of signs right. In GaN the Fermi level always came out too near the valence band, by up to 1.2 eV. In our own tests, HSE06 in the whole stack differed from its edges alone by a mean of 0.15 eV, and by up to 0.7 (25%). An electrode twice as thick moved two stacks' barriers by up to 0.07 eV (3%), and Quantum ESPRESSO matched VASP's PBEsol barriers to a mean of 0.01 eV (under 1%). The barriers' changes on switching also miss our mark. Eight are a mean of 0.7 eV (130%) from measured ones, which is worse than guessing no change. SrRuO₃'s screening length on BaTiO₃ is 2.1 and 3.4 times two measured ones. An electrode twice as thick moved two stacks' changes by 0.05 eV (14 and 10%). Faces of nearly the same energy can have very different barriers, and the search can miss a lower one. Between HfO₂, Hf₀.₅Zr₀.₅O₂ and ZrO₂ on one electrode, beyond the usual shift between those films, 30% of the barriers differed by over 0.25 eV (14% of their mean), and the worst by 2.5 eV, which can reverse the change on switching. So such a difference may come from the face that was found, and not from the film or electrode.", "numerical_checks": "The relaxation took 14 DFT points, and left a largest force of 0.034 eV/Å. A single point with spin ended with no moment over 0.05 µB. A finer k-mesh moves PBEsol's barriers by up to 0.019 eV (0.5% of its gap), and the voltage across the film from -0.647 to -0.645 V (by 0%).", "the_film's_bulk": {"lattice": "stress-free", "atoms_in_its_cell": 4, "that_cell's_r²SCAN+rVV10_edges_A": [3.101, 3.101, 4.968], "angles_deg": [90.0, 90.0, 120.0], "gaps_eV": {"r²SCAN+rVV10": 4.93, "PBEsol": 4.22, "LDA": 4.32, "RPBE": 4.34, "TASK": 6.01, "HSE06": 5.67}, "the_polar_phase's_r²SCAN+rVV10_polarisation_across_the_film_uC_per_cm2": 135.2, "its_PBEsol_optical_permittivity": 4.7}, "the_electrodes": {"crystal": "rock-salt NbN", "face": "NbN(110)", "r²SCAN+rVV10_bulk_a_b_c_A": [4.403, 4.403, 4.403], "principal_strains_to_fit_the_film_percent": [1.7, -0.4], "atomic_planes": 6, "atoms_in_its_first_plane": {"N": 6, "Nb": 6}}, "on_switching": {"about": "The downward state is the upward one inverted. Each polarity has its own lowest interfaces, so these include any change in their bonding or registry, which a real electrode may not follow. The effective screening length is ε₀ times the barrier's change over the displacement field's, and is negative where that bonding outweighs the imperfect screening.", "either_electrode": {"electron_barrier_with_the_polarisation_pointing_away_less_towards_it_eV": {"r²SCAN+rVV10": 0.74, "PBEsol": 0.65, "LDA": 0.66, "RPBE": 0.66, "TASK": 0.83, "the_methods_agree_in_sign": "yes", "PBEsol_on_a_finer_k-mesh": 0.65}, "r²SCAN+rVV10_effective_screening_length_A": 0.025}}, "polarised_upwards": {"outcome": "It stays polar, with 98% of the bulk's polarisation across its middle.", "between_the_outermost_cation_planes_A": 17.38, "barriers_at_the_bottom_and_top_eV": {"HSE06's edges on r²SCAN+rVV10's line-up": {"for_electrons": [3.13, 2.39], "for_holes": [2.52, 3.26]}, "r²SCAN+rVV10": {"for_electrons": [3.03, 2.29], "for_holes": [1.87, 2.62]}, "PBEsol": {"for_electrons": [2.53, 1.88], "for_holes": [1.67, 2.32]}, "LDA": {"for_electrons": [2.63, 1.97], "for_holes": [1.67, 2.33]}, "RPBE": {"for_electrons": [2.62, 1.96], "for_holes": [1.7, 2.36]}, "TASK": {"for_electrons": [3.87, 3.04], "for_holes": [2.12, 2.95]}, "PBEsol_on_a_finer_k-mesh": {"for_electrons": [2.51, 1.86], "for_holes": [1.69, 2.34]}}, "upward_field_in_the_film_MV_per_cm": {"r²SCAN+rVV10": -4.3, "PBEsol": -3.7, "LDA": -3.8, "RPBE": -3.8, "TASK": -4.8}, "r²SCAN+rVV10_in_the_middle": {"upward_polarisation_of_its_structure_at_no_field_uC_per_cm2": 132.9, "upward_displacement_field_uC_per_cm2": 131.2, "strain_across_the_film_percent": -0.2}, "r²SCAN+rVV10_cation_planes_from_the_bottom": {"height_A": [0.0, 2.47, 4.95, 7.43, 9.91, 12.39, 14.87, 17.38], "cations'_offset_above_their_layer's_anions_A": [0.58, 0.57, 0.57, 0.57, 0.58, 0.58, 0.58, 0.6], "that_offset_in_the_bulk_A": [0.59, 0.59, 0.59, 0.59, 0.59, 0.59, 0.59, 0.59], "states_at_the_Fermi_level_per_eV_and_cation": [0.0031, 0.00027, 3.4e-05, 8.3e-06, 3.4e-05, 0.00024, 0.0026, 0.013], "cations'_mean_Bader_charge_e": [2.39, 2.4, 2.4, 2.4, 2.4, 2.4, 2.4, 2.24]}, "r²SCAN+rVV10_interfaces": {"bottom": {"outermost_cations_to_the_electrode's_first_plane_A": 2.7, "that_plane's_buckling_A": 0.6, "outermost_non-metals'_heights_beyond_those_cations_A": {"N": [0.29, 0.47, 0.54, 0.54, 0.56, 0.56, 0.62, 0.69, 0.77, 0.79]}, "contacts_from_the_film_to_the_electrode": [{"pair": "N–Nb", "per_nm2": 13.2, "shortest_and_mean_A": [2.08, 2.33]}, {"pair": "Al–Nb", "per_nm2": 18.0, "shortest_and_mean_A": [2.68, 3.12]}], "Bader_charge_of_the_electrode's_nearer_half_e_per_nm2": 4.02, "outermost_non-metals'_mean_Bader_charges_e": {"N": -2.19}, "search": "PET-MAD relaxed 192 structures, and DFT tried 2. In J/m² over the chosen one they had 0.00, 0.09 in r²SCAN+rVV10, roughly, and 0.00, 0.20 on PET-MAD."}, "top": {"outermost_cations_to_the_electrode's_first_plane_A": 2.19, "that_plane's_buckling_A": 0.61, "outermost_non-metals'_heights_beyond_those_cations_A": {"N": [-0.74, -0.69, -0.68, -0.68, -0.66, -0.57, -0.56, -0.52, -0.46, -0.4]}, "contacts_from_the_film_to_the_electrode": [{"pair": "Al–N", "per_nm2": 6.0, "shortest_and_mean_A": [1.98, 2.02]}, {"pair": "Al–Nb", "per_nm2": 18.0, "shortest_and_mean_A": [2.62, 2.93]}, {"pair": "N–Nb", "per_nm2": 2.4, "shortest_and_mean_A": [2.76, 2.77]}], "Bader_charge_of_the_electrode's_nearer_half_e_per_nm2": -4.62, "outermost_non-metals'_mean_Bader_charges_e": {"N": -2.39}, "search": "PET-MAD relaxed 192 structures, and DFT tried 4. In J/m² over the chosen one they had 0.10, 0.00, 0.07, 0.04 in r²SCAN+rVV10, roughly, and -0.02, 0.00, 0.00, 0.02 on PET-MAD."}}, "r²SCAN+rVV10_structure": {"formula": "N116Al80Nb36", "cell_A": [[0.0, 5.371, 0.0], [-15.503, 0.0, 0.0], [-1.69, -0.59, 29.923]], "only_these_atoms_are_printed": "those from 0.7 Å inside the outermost cations' planes to 3.7 Å outside", "atoms_x_y_z_A": "N -8.82 3.14 -2.94; N -11.48 1.47 -2.93; N -3.76 1.58 -2.87; N -6.18 4.97 -2.86; N -1.02 3.19 -2.82; N -14.16 5.04 -2.78; Nb -7.65 1.22 -2.72; Nb -12.83 3.46 -2.68; Nb -2.36 4.88 -2.65; Nb -10.06 5.00 -2.43; Nb -4.69 3.44 -2.38; Nb -15.05 1.63 -2.33; N -1.38 0.82 -0.79; N -3.10 3.73 -0.77; N -12.29 3.63 -0.69; N -7.60 1.07 -0.62; N -10.64 0.89 -0.56; N -5.96 3.67 -0.56; N -13.90 0.98 -0.54; N -9.22 3.84 -0.54; N -15.35 3.47 -0.47; N -4.49 1.05 -0.29; Al -1.48 2.68 -0.18; Al -10.68 2.74 -0.09; Al -12.28 0.10 -0.08; Al -7.62 2.90 -0.08; Al -6.03 0.13 -0.03; Al -15.38 5.28 -0.03; Al -2.98 0.12 0.05; Al -13.81 2.71 0.10; Al -9.10 0.17 0.14; Al -4.52 2.77 0.21; N -9.18 0.15 16.69; N -7.57 2.75 16.69; N -13.84 2.78 16.70; N -12.24 5.36 16.71; N -1.43 2.77 16.81; N -2.95 0.05 16.82; N -15.30 0.11 16.86; N -6.16 0.06 16.91; N -10.74 2.73 16.97; Al -9.06 3.73 17.20; Al -15.36 3.65 17.29; Al -13.67 1.04 17.31; Al -4.53 0.97 17.33; Al -3.06 3.59 17.33; Al -6.04 3.57 17.37; Al -10.73 0.82 17.43; Al -7.76 1.08 17.45; Al -12.40 3.65 17.52; Al -1.40 0.99 17.52; N -0.56 1.53 19.23; N -5.49 3.50 19.29; N -10.72 0.07 19.36; N -13.11 3.56 19.38; N -8.00 1.62 19.41; Nb -14.77 5.33 19.56; Nb -1.55 3.30 19.65; Nb -6.60 5.20 19.65; Nb -12.10 1.68 19.79; Nb -9.42 3.76 19.79; N -2.88 5.30 19.80; Nb -4.25 1.86 19.83; Nb -14.70 2.51 20.87; Nb -6.71 2.55 20.90; Nb -9.34 0.77 20.93; Nb -4.17 4.34 20.94; Nb -11.94 4.38 21.01; N -10.60 2.58 21.05; N -13.33 0.75 21.07"}}, "run_times": ["r²SCAN+rVV10 relaxation of the film's bulk crystal in VASP (4 atoms): 126 s on 32 vCPUs (AMD EPYC).", "r²SCAN+rVV10, PBEsol, LDA, RPBE, TASK band edges of the film's bulk crystal in VASP (4 atoms): 22 s on 32 vCPUs (AMD EPYC).", "HSE06 band edges of the film's bulk crystal in VASP (4 atoms): 49 s on 32 vCPUs (AMD EPYC).", "r²SCAN+rVV10 Berry phases and PBEsol optical permittivity of the film's bulk crystal in VASP (4 atoms): 206 s on 32 vCPUs (Intel Xeon).", "r²SCAN+rVV10 relaxation of an electrode's bulk crystal in VASP (8 atoms): 891 s on 16 vCPUs (AMD EPYC).", "search for an interface's structure with the learned potential PET-MAD, 2 runs (152 atoms): 801 to 836 s each on 32 vCPUs (AMD EPYC).", "first relaxation of a capacitor with the learned potential PET-MAD, 6 runs (192 to 232 atoms): 20 to 41 s each on 8 vCPUs (AMD EPYC, Intel Xeon).", "r²SCAN+rVV10 relaxation of a capacitor in VASP, with steps from PET-MAD, 7 runs (192 to 232 atoms): 1,483 to 4,802 s each on 32 vCPUs (AMD EPYC, Intel Xeon).", "r²SCAN+rVV10 single point of a capacitor in VASP, with Bader charges by critic2 (232 atoms): 1,240 s on 32 vCPUs (AMD EPYC).", "PBEsol, LDA, RPBE single points of a capacitor in VASP (232 atoms): 1,160 s on 32 vCPUs (AMD EPYC).", "PBEsol single point of a capacitor in VASP (232 atoms): 1,101 s on 32 vCPUs (AMD EPYC).", "r²SCAN+rVV10 single point of a capacitor with spin in VASP (232 atoms): 1,785 s on 32 vCPUs (AMD EPYC).", "TASK single point of a capacitor in VASP (232 atoms): 1,097 s on 32 vCPUs (AMD EPYC).", "r²SCAN+rVV10 band edges and Berry phase of a crystal that repeats the film's middle in VASP (4 atoms): 40 s on 32 vCPUs (Intel Xeon)."]}